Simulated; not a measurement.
{"formula": "Sc2Zn2Ga3", "space_group": "Cmcm", "property": "optical response and colour of a metal", "method": {"name": "r²SCAN", "program": "dft", "known_error": "In our tests on 21 metals, its reflectance near 633 nm missed the measured one by 4 percentage points in the median, but by 19 to 28 in copper, TiN and AuAl₂, and in an earlier test by 38 in VN."}, "notes": ["The spectrum is that of independent particles, without local fields or spin–orbit coupling. The free electrons' damping isn't calculated, but taken as 0.1 eV. The transitions between bands are smeared by 0.1 eV, and their lifetimes, which would smooth peaks and dips, are left out.", "A reflectance is a flat surface's at normal incidence, and the colour is that of its mirror reflection in daylight. They and ε are means over polarisations. The film is free-standing and has that mean ε, and the sunlight is AM1.5G. The sphere is far smaller than the wavelength, and a value for a range is a mean over photon energy.", "The lowest plasmon is taken as the first energy at which ε₁ rises through zero with an ε₂ under 2, or under 5 if that zero is sharp. The strongest peak of energy loss can lie far higher. Over 8 eV ε₁ often grazes zero, so the plasmon can be many eV wide, and another zero could have counted. Its energy hasn't been tested against measurement."], "structure": {"cell": {"a": 4.063, "b": 17.908, "c": 6.722}, "sites": [["Sc", "4c", 0, 0.0486, 0.25], ["Sc", "4c", 0, 0.8454, 0.25], ["Zn", "8f", 0, 0.3125, 0.5589], ["Ga", "4c", 0, 0.2257, 0.25], ["Ga", "8f", 0, 0.4391, 0.0696]], "relaxed_in": "r²SCAN", "starting_structure": "a calculated one from the Alexandria database"}, "values": {"unscreened_plasma_energy_of_free_electrons_eV": 3.19, "least_unscreened_plasma_energy_over_polarisations_eV": 2.5, "polarisation_of_plasmon_and_onset": "along a", "lowest_plasmon_eV": 14.2, "interband_onset_eV": null, "reflectance_percent": {"450 nm": 52, "550 nm": 56, "633 nm": 57, "650 nm": 57}, "permittivity_at_633_nm": {"ε1": 3.1, "ε2": 27}, "interband_ε2": {"0.5 eV": 29, "0.75 eV": 29, "1 eV": 39, "1.25 eV": 29, "1.5 eV": 27, "2 eV": 26, "3 eV": 17, "5 eV": 10}, "colour_CIELAB": {"L*": 80, "a*": -1, "b*": 3, "C*": 3}, "sunlight_absorbed_by_an_opaque_piece_percent": 44, "daylight_through_a_10_nm_film_percent": 19, "width_of_hyperbolic_range_eV": 0.0, "absorption_of_a_small_sphere_in_water_um2_per_um3": {"400 to 700 nm": 13, "700 to 1350 nm": 4.2}, "mean_interband_ε2_from_800_to_2500_nm": 31}, "ground_state": {"method": "r²SCAN", "program": "dft", "energy_above_hull_meV_per_atom": 39, "magnetic_order": "none"}, "notes_on_the_results": {"notes": ["The free electrons' plasma energy is 3.19 eV (4.1 along a, 2.5 along b and 2.7 along c). The plasmon is given for light polarised along a, where the crystal conducts best. That polarisation's ε₁ first rises through zero at 0.79 eV, but with an ε₂ of 24 that is too damped to count as a plasmon. The lowest zero that is sharp, or has little loss, is the plasmon at 14.20 eV.", "Up to 8 eV, the mean ε₂ of the transitions between bands has a local peak of 40 at 1.0 eV. For light polarised along a, the ε₂ of the transitions between bands is already over 1 at 0.3 eV, the lowest energy that is looked at, so no onset is given. A clear window, in which it stays under 1 just above the plasmon, is looked for only where the plasmon lies under 5 eV.", "At 633 nm, depending on the polarisation, it reflects 54% along a, 60% along b and 57% along c, a contrast of 6 points.", "The absorption of a small sphere of it in water has no strong, clear peak between 0.5 and 5 eV, but rises to 50 μm² per μm³ by 5 eV. The sphere's plasmon needs ε₁ near −3.5 and a small ε₂.", "From 2.05 eV to 3.56 eV, ε₁ is negative for one polarisation and positive for another, and that is the widest of several such stretches. But to count as hyperbolic it has to be larger in size than ε₂ in both, and no such range is 0.05 eV wide. Within that stretch it comes nearest at 2.37 eV, where ε is 5.2 + 19i along a, −5.7 + 21i along b and −0.94 + 24i along c."]}, "run_times": {"this_property": ["r²SCAN single point with independent-particle optics (14 atoms, 288 k-points, 179 bands, k·p interpolation between the k-points): 2.7 min on 4 vCPUs (AMD EPYC)."]}}